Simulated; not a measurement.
{"formula": "Mo2Ni3Pt3", "space_group": "Immm", "property": "electric field gradients and quadrupole couplings", "method": {"name": "r²SCAN", "program": "our DFT code", "known_error": "These runs use our DFT code's usual PAW data, as the ground state did."}, "notes": ["The gradients are for atoms at rest. Vzz is the tensor's principal value of largest size. A coupling is the size of eQVzz/h, for the isotope's tabulated quadrupole moment Q (Stone, IAEA, INDC(NDS)-0833, 2021). A site's number counts its element's sites in the structure's order.", "Spin–orbit coupling is left out, which can move the gradients at and beside Pt. In our tests it moved some heavy elements' by next to nothing, and Bi's in Bi₂Se₃ by over half.", "The remaining notes are on the crystal's structure and ground state.", "r²SCAN can give a metal moments that are too large, or that the real one lacks, and can choose the wrong order."], "caution": "Some of these results are doubtful; see the notes after them.", "values": {"sites": {"Mo": {"Vzz_1e21_V_per_m2": -1.77, "asymmetry": 0.09, "isotope": "95Mo", "quadrupole_coupling_size_MHz": 0.942, "highest_NQR_line_MHz": 0.282}, "Ni1": {"Vzz_1e21_V_per_m2": -5.52, "asymmetry": 0.1, "isotope": "61Ni", "quadrupole_coupling_size_MHz": 21.6, "highest_NQR_line_MHz": 10.8}, "Ni2": {"Vzz_1e21_V_per_m2": -0.7, "asymmetry": 0.5, "isotope": "61Ni", "quadrupole_coupling_size_MHz": 2.76, "highest_NQR_line_MHz": 1.44}, "Pt1": {"Vzz_1e21_V_per_m2": 5.78, "asymmetry": 0.66, "Vzz_axis": "along a"}, "Pt2": {"Vzz_1e21_V_per_m2": 7.82, "asymmetry": 0.67, "Vzz_axis": "along a"}}}, "structure": {"cell": {"a": 3.665, "b": 3.788, "c": 15.659}, "sites": [["Mo", "4i", 0, 0, 0.2493], ["Ni", "2a", 0, 0, 0], ["Ni", "4j", 0.5, 0, 0.3747], ["Pt", "2c", 0.5, 0.5, 0], ["Pt", "4j", 0.5, 0, 0.1238]], "relaxed_in": "r²SCAN", "starting_structure": "a calculated one from the Alexandria database"}, "ground_state": {"method": "r²SCAN", "program": "our DFT code", "energy_above_hull_meV_per_atom": 86, "magnetic_order": "ferrimagnetic", "kind_of_order_is_decided_in_this_method": false}, "notes_on_the_results": {"notes": ["By Löwdin's projections in our DFT code, Pt1's d orbitals hold 9.06 electrons, and dxy + dx²−y² − (dxz + dyz)/2 − dz² is −0.04, with z along the axis of Vzz; Pt2's d orbitals hold 8.91 electrons, and dxy + dx²−y² − (dxz + dyz)/2 − dz² is −0.05, with z along the axis of Vzz. These counts move charge from anions to cations, so they compare only between sites with like neighbours, and to about 0.03 electron. A positive imbalance makes Vzz more positive, but uneven p orbitals, which aren't counted, often outweigh it.", "The gradient at Pt1 and Pt2 is what is left of large parts that cancel.", "The gradient at Ni1 and Ni2 is less sure than the known error says. In our repeats of gradients over 0.3 × 10²¹ V/m² that passed our other checks, our DFT code's and VASP's sizes differed by over a quarter at 17 of 48 sites of Ni, against 4% of the sites of most other elements.", "At Mo, Ni1 and Ni2, a coarser mesh of k-points may change the gradient by up to a quarter, or by 0.04 × 10²¹ V/m² where it is small.", "We haven't compared a gradient at Pt1 and Pt2 with measurement, so the known error doesn't cover it.", "The gradients are those of the magnetic state, whose order, uneven filling of the orbitals or slight distortion can give a site a gradient or an asymmetry that the structure's symmetry forbids. Where it makes a site's atoms differ, the largest is given. Vzz runs from +7.11 to +7.82 at Pt2, from −5.52 to −3.77 at Ni1 and from −0.70 to −0.63 at Ni2. An NQR line leaves out the hyperfine field of that order, which would split it.", "The remaining notes are on the crystal's structure and ground state.", "The magnetic order is undecided, since the lowest states are too close to rank with confidence."]}, "run_times": {"this_property": ["Our DFT code, r²SCAN single point with electric field gradients (16 atoms, 972 k-points, spin-polarised): 5.4 min on 16 vCPUs (Intel Xeon).", "Our DFT code, r²SCAN single point with electric field gradients on a coarser k-mesh as a check (16 atoms, 450 k-points, spin-polarised): 3.2 min on 16 vCPUs (Intel Xeon).", "Our DFT code, r²SCAN single point (16 atoms, 400 k-points, spin-polarised): 4.4 min on 16 vCPUs (Intel Xeon).", "Together these used 3.5 vCPU-hours."]}}